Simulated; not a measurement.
{"formula": "TlRhCl6", "space_group": "C2", "property": "band gap", "method": {"name": "HSE06, without phonons or spin–orbit coupling, but for the values that name the coupling", "program": "dft", "known_error": "In our tests on 13 compounds of Ru, Rh or Os without moments, to which it gave under 2.3 eV, HSE06's gap was always wider than the measured one, by 0.35 eV on average."}, "notes": ["If this gap lies between the filled and the empty d levels of Rh, excitations within that shell can absorb light far below it.", "HSE06's band edges were sought on its k-mesh, at points where the ground state's bands lie at or near their edges, and where its own levels pointed to a narrower gap. So a place that symmetry doesn't fix is usually taken from those bands, and is only rough.", "The change that spin–orbit coupling makes to the gap is from HSE06 made self-consistent with it.", "In our tests on five halides of Tl or Pb, HSE06's gap with the coupling was 0.4 to 1.0 eV narrower than the measured one.", "Coordinates of k are in the reciprocal axes of the conventional cell."], "structure": {"cell": {"a": 6.378, "b": 10.988, "c": 6.069, "beta": 110.1}, "sites": [["Tl", "2a", 0, 0, 0], ["Rh", "2a", 0, 0.3334, 0], ["Cl", "4c", 0.2253, 0.1839, 0.2424], ["Cl", "4c", 0.2234, 0.3322, 0.7659], ["Cl", "4c", 0.2259, 0.4834, 0.2403]], "relaxed_in": "r²SCAN+rVV10", "starting_structure": "a guess, made by putting other elements into another crystal's structure, and relaxing or resizing it with learned potentials"}, "values": {"band_gap_eV": 2.87, "gap_type": "indirect", "valence_top_at": "zone-boundary point k = (0.5, 0.5, −0.5)", "conduction_bottom_at": "Γ", "least_direct_gap_eV": 2.96, "least_direct_gap_at": "near k = (0.51, 0, −0.49)", "band_gap_with_spin_orbit_eV": 2.88, "least_direct_gap_with_spin_orbit_eV": 2.96}, "ground_state": {"method": "r²SCAN+rVV10", "program": "dft", "energy_above_hull_meV_per_atom": 0, "band_gap_eV": 1.88, "band_gap_with_spin_orbit_eV": 1.88, "magnetic_order": "none"}, "run_times": {"this_property": ["HSE06 single point with band energies, 2 runs (8 atoms): 10 s (3×3×3 k-mesh, bands at 3 k-points) and 18 s (60 k-points, bands at 6 k-points) on 16 vCPUs (Intel Xeon).", "HSE06+SOC single point with band energies (8 atoms, 3×3×3 k-mesh, bands at 3 k-points): 2.2 min on 16 vCPUs (Intel Xeon).", "Together these used 43 vCPU-minutes."]}}